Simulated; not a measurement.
{"material": "amorphous SiO₂/largely crystalline HfO₂ with an oxide layer of 75% Te and 25% La", "family": "dipole layers between amorphous silica and largely crystalline hafnia", "design": {"dopant": "Te", "codopant": "La", "share": 25}, "added_cations_1e14_per_cm2": {"La": 1.81, "Te": 5.44}, "method": "Learned potentials made this structure. NEP89 quenched the two films, and PET-MAD relaxed them, and then, with every mass set to 25 u, melted the middle of the stack at 5000 K, held it at 3200 K for 4.5 ps, cooled it to 1400 K in 9 ps and then to 100 K, and relaxed it. r²SCAN at 500 eV (PAW, Γ point, dipole correction) then relaxed it for up to 12 steps, towards 0.12 eV/Å. Atoms tagged 0 stayed where the potentials put them, and those tagged 2 moved as one body. The undoped stacks' and crystalline oxides' values were calculated beforehand in the DFT code, with the same PAW files. A threshold shift is the vacuum step of a blank, which is the same stack with a layer of HfO₂, less this stack's.", "check_against_measurements": "This method missed its check: for six elements, differences between mean shifts were 0.32 V off, where 0.25 was allowed and predicting no change gives 0.44. That supports a large change's direction, and not its size. The other quantities are unchecked. No measured shift was compared for Te.", "limits": "There is no silicon channel, gate metal or fixed charge, and the layer was put at the interface by hand. The potentials have no explicit long-range electrostatics. PET-MAD's energies favour large dipoles more than r²SCAN's do, so it probably exaggerates differences between layers. The slab's free faces can set its gap. The melt's height is fixed by an assumed volume for each oxide, which the added thickness mostly repeats.", "note": "This is one small glass. Its step scatters from glass to glass by 0.6 to 1.2 V, depending on the layer, so only the mean of many is a prediction. A state's shares are as the DFT code divides it among the atoms, and another division would give other shares.", "zero_of_the_shifts": "The blank only adds HfO₂ to HfO₂, which should shift nothing, yet its vacuum step lies 0.26 ± 0.05 V from that of the stack with no layer, for an unknown cause. So the zero of these shifts is unsure by about that much, and those from the blank were mostly more negative than the measured ones.", "threshold_shift_of_all_cells_V": {"mean": -0.716, "standard_error": 0.081, "cells": 128, "mean_from_the_stack_with_no_layer": -0.451}, "r2SCAN": {"vacuum_step_hafnia_less_silica_eV": -0.4, "slab_gap_eV": 3.144, "highest_filled_state_shares": {"O": 0.83, "Si": 0.02, "Hf": 0.01, "La": 0.0, "Te": 0.14}, "lowest_empty_state_shares": {"O": 0.43, "Si": 0.02, "Hf": 0.01, "La": 0.02, "Te": 0.52}, "threshold_shift_V": -0.951, "largest_force_left_eV_per_angstrom": 0.085, "dopants": {"La": {"effective_coordination_number": 6.37, "oxygen_bond_angstrom": 2.469, "share_of_its_oxygens_on_Si": 0.15, "share_of_its_oxygens_on_Hf": 0.54}, "Te": {"effective_coordination_number": 2.98, "oxygen_bond_angstrom": 1.889, "share_of_its_oxygens_on_Si": 0.29, "share_of_its_oxygens_on_Hf": 0.41}}, "Si_O_Si_bridges": 42, "oxygens_on_one_Si": 12, "O_O_bonds": 0}, "structure_from_the_learned_potentials": {"cell_angstrom": [10.5, 10.5, 30.0], "elements": "O O O O Si O O Si O Si O Si O O O O O Si Si O O Si Si Si O Si O O O Si O O O Si Si O O O Si O Si O O Si O Si O O Si O O O O O Si O O O O O O Si O Si Si O O O Si O O Si O O Hf O O O O O Hf O Hf Hf O O O Hf Hf O Hf Hf O O Hf Hf O O O O O O O O O Hf O O Hf Hf O O O O O O O Hf O O O Hf Hf Hf O Hf Hf O O O Hf O O O Hf O O O Hf O Hf O Hf O O O O La Te Te O Te O O O O O Te O Te O O O O O Te La", "tags": "11101010110011101010101001111111010100000111000000000001100111001111000111221212221211212222211111112212122121221211212111211122221221122111212211111111111111111111111", "positions_angstrom": [[3.628, 5.153, 11.855], [8.112, 8.38, 9.82], [9.959, 2.031, 12.105], [5.884, 2.443, 5.614], [0.312, 0.781, 11.446], [0.564, 1.267, 5.529], [8.518, 2.219, 9.889], [8.22, 1.629, 8.414], [8.734, 5.904, 9.302], [5.528, 10.264, 17.221], [4.979, 0.571, 7.379], [3.121, 4.092, 7.797], [0.738, 1.333, 17.394], [0.718, 1.416, 9.957], [0.798, 6.288, 9.565], [8.508, 2.124, 5.374], [9.604, 10.086, 11.411], [9.2, 8.319, 5.991], [1.371, 7.79, 9.078], [8.0, 7.351, 5.385], [5.646, 1.1, 9.828], [5.835, 0.018, 8.632], [9.14, 8.559, 15.701], [1.862, 1.843, 8.891], [3.276, 1.653, 5.745], [4.364, 7.746, 9.19], [5.601, 7.885, 19.491], [3.229, 4.962, 9.16], [9.691, 4.428, 11.106], [4.297, 5.134, 10.371], [4.981, 2.009, 12.083], [0.325, 8.825, 9.707], [7.012, 6.582, 7.662], [9.912, 5.888, 10.401], [3.934, 6.487, 6.284], [2.853, 8.026, 9.741], [9.583, 1.3, 7.611], [5.411, 6.386, 5.589], [4.66, 1.943, 6.564], [0.157, 7.94, 5.342], [6.974, 6.236, 6.061], [1.571, 0.356, 12.302], [3.197, 2.032, 9.886], [8.917, 2.957, 11.285], [1.915, 0.639, 7.799], [9.534, 1.0, 6.007], [1.792, 3.168, 7.929], [2.84, 7.321, 5.424], [8.152, 7.243, 8.622], [7.395, 0.229, 8.226], [2.162, 9.77, 5.538], [4.149, 7.168, 7.725], [7.429, 4.682, 5.742], [3.195, 5.057, 6.509], [1.643, 8.293, 5.921], [6.113, 2.476, 14.423], [5.037, 6.578, 10.12], [9.048, 9.944, 5.74], [7.467, 2.858, 7.656], [3.721, 10.427, 14.287], [5.205, 3.79, 10.286], [6.4, 2.09, 12.925], [4.41, 3.12, 7.653], [1.981, 0.748, 6.154], [4.703, 2.239, 10.472], [9.721, 7.188, 11.419], [5.334, 9.053, 9.101], [7.094, 4.603, 15.968], [7.337, 3.072, 6.048], [9.196, 7.953, 7.594], [1.437, 8.235, 7.518], [9.524, 8.664, 10.657], [2.128, 8.609, 18.829], [0.446, 3.304, 20.98], [2.257, 0.497, 24.23], [0.505, 6.896, 24.654], [4.818, 1.205, 17.335], [2.261, 9.744, 22.646], [7.612, 8.466, 20.835], [5.758, 9.751, 22.643], [9.256, 0.498, 24.228], [5.758, 7.224, 22.843], [9.256, 9.903, 20.509], [5.757, 0.501, 24.227], [0.382, 5.933, 17.71], [0.484, 0.517, 20.802], [5.757, 1.974, 22.837], [5.906, 9.719, 20.515], [7.508, 8.338, 23.126], [7.508, 4.456, 24.599], [5.757, 5.751, 24.231], [0.509, 3.084, 23.128], [4.009, 4.455, 24.603], [8.151, 7.706, 16.687], [3.947, 2.313, 19.109], [0.603, 7.306, 19.234], [2.499, 0.936, 19.396], [0.411, 5.829, 20.577], [1.912, 4.821, 14.133], [5.805, 6.584, 17.502], [0.507, 4.454, 24.6], [9.258, 7.219, 22.834], [7.056, 2.553, 17.616], [7.51, 6.898, 24.653], [9.446, 8.485, 18.964], [7.508, 3.088, 23.126], [2.257, 7.217, 22.84], [7.561, 0.428, 20.918], [4.006, 8.336, 23.13], [9.224, 4.638, 20.559], [7.508, 9.706, 24.601], [0.506, 9.703, 24.597], [7.712, 3.296, 20.852], [2.258, 1.967, 22.839], [3.98, 9.1, 20.982], [5.44, 1.221, 19.925], [4.005, 6.896, 24.658], [7.406, 1.888, 19.455], [9.259, 1.97, 22.839], [0.561, 8.501, 20.985], [3.766, 3.342, 20.876], [2.18, 4.599, 20.52], [4.007, 3.087, 23.128], [5.556, 2.978, 16.305], [4.627, 4.839, 15.426], [0.564, 1.933, 19.338], [2.257, 5.747, 24.232], [5.757, 4.502, 22.645], [4.007, 1.647, 24.654], [4.009, 9.705, 24.603], [2.16, 9.812, 20.534], [7.506, 1.648, 24.652], [9.255, 9.747, 22.643], [3.022, 7.399, 13.623], [3.934, 7.464, 18.354], [9.258, 4.496, 22.642], [0.507, 1.645, 24.658], [9.199, 0.998, 19.125], [7.478, 7.638, 18.693], [0.05, 3.711, 16.163], [9.257, 5.75, 24.226], [1.998, 3.436, 18.866], [0.508, 8.333, 23.125], [2.26, 4.496, 22.647], [9.452, 10.043, 16.356], [2.807, 6.178, 19.479], [8.193, 8.861, 14.303], [2.434, 4.558, 16.508], [2.748, 1.497, 13.923], [9.418, 4.774, 17.211], [4.411, 3.75, 17.817], [10.142, 1.282, 15.915], [7.006, 0.506, 13.009], [6.638, 9.913, 18.387], [0.048, 7.941, 15.295], [6.458, 10.353, 15.812], [8.321, 5.953, 19.335], [6.004, 6.08, 15.665], [1.175, 0.624, 14.926], [6.439, 9.575, 14.103], [3.361, 2.489, 15.475], [9.618, 3.606, 18.783], [4.395, 9.12, 17.104], [7.528, 2.992, 12.162], [3.039, 6.862, 16.682], [2.116, 6.016, 12.763], [2.307, 8.698, 15.407]]}, "structure_after_r2SCAN": {"cell_angstrom": [10.5, 10.5, 30.0], "elements": "O O O O Si O O Si O Si O Si O O O O O Si Si O O Si Si Si O Si O O O Si O O O Si Si O O O Si O Si O O Si O Si O O Si O O O O O Si O O O O O O Si O Si Si O O O Si O O Si O O Hf O O O O O Hf O Hf Hf O O O Hf Hf O Hf Hf O O Hf Hf O O O O O O O O O Hf O O Hf Hf O O O O O O O Hf O O O Hf Hf Hf O Hf Hf O O O Hf O O O Hf O O O Hf O Hf O Hf O O O O La Te Te O Te O O O O O Te O Te O O O O O Te La", "tags": "11101010110011101010101001111111010100000111000000000001100111001111000111221212221211212222211111112212122121221211212111211122221221122111212211111111111111111111111", "positions_angstrom": [[3.658, 5.193, 11.814], [8.103, 8.378, 9.814], [9.941, 2.044, 12.09], [5.884, 2.443, 5.614], [0.282, 0.782, 11.417], [0.564, 1.267, 5.529], [8.516, 2.218, 9.883], [8.22, 1.629, 8.414], [8.734, 5.904, 9.291], [5.345, 10.59, 16.99], [4.979, 0.571, 7.379], [3.121, 4.092, 7.797], [0.429, 1.668, 17.143], [0.699, 1.445, 9.938], [0.797, 6.296, 9.519], [8.508, 2.124, 5.374], [9.566, 10.103, 11.37], [9.2, 8.319, 5.991], [1.374, 7.796, 9.073], [8.0, 7.351, 5.385], [5.635, 1.101, 9.825], [5.835, 0.018, 8.632], [8.968, 8.87, 15.456], [1.862, 1.843, 8.891], [3.276, 1.653, 5.745], [4.368, 7.751, 9.184], [5.417, 8.213, 19.264], [3.232, 4.979, 9.145], [9.754, 4.427, 11.053], [4.327, 5.148, 10.336], [4.961, 2.139, 12.036], [0.334, 8.833, 9.708], [7.012, 6.582, 7.662], [9.925, 5.895, 10.373], [3.934, 6.487, 6.284], [2.858, 8.02, 9.743], [9.583, 1.3, 7.611], [5.411, 6.386, 5.589], [4.66, 1.943, 6.564], [0.157, 7.94, 5.342], [6.974, 6.236, 6.061], [1.532, 0.318, 12.252], [3.195, 2.046, 9.873], [8.93, 2.995, 11.257], [1.915, 0.639, 7.799], [9.534, 1.0, 6.007], [1.792, 3.168, 7.929], [2.84, 7.321, 5.424], [8.152, 7.243, 8.622], [7.395, 0.229, 8.226], [2.162, 9.77, 5.538], [4.149, 7.168, 7.725], [7.429, 4.682, 5.742], [3.195, 5.057, 6.509], [1.643, 8.293, 5.921], [6.068, 2.714, 14.329], [5.071, 6.591, 10.091], [9.048, 9.944, 5.74], [7.467, 2.858, 7.656], [3.657, 10.74, 14.178], [5.234, 3.814, 10.192], [6.389, 2.277, 12.859], [4.41, 3.12, 7.653], [1.981, 0.748, 6.154], [4.707, 2.275, 10.426], [9.725, 7.192, 11.39], [5.334, 9.056, 9.094], [6.927, 5.048, 15.659], [7.337, 3.072, 6.048], [9.196, 7.953, 7.594], [1.437, 8.235, 7.518], [9.519, 8.671, 10.643], [1.898, 8.946, 18.572], [0.253, 3.64, 20.728], [2.052, 0.844, 23.974], [0.3, 7.242, 24.398], [4.741, 1.58, 17.068], [2.056, 10.09, 22.389], [7.416, 8.816, 20.585], [5.553, 10.098, 22.386], [9.051, 0.845, 23.972], [5.553, 7.571, 22.587], [9.043, 10.264, 20.273], [5.552, 0.847, 23.97], [0.188, 6.291, 17.447], [0.287, 0.863, 20.543], [5.552, 2.321, 22.58], [5.691, 10.054, 20.272], [7.304, 8.684, 22.87], [7.303, 4.802, 24.343], [5.552, 6.097, 23.975], [0.304, 3.43, 22.872], [3.804, 4.801, 24.346], [8.024, 8.023, 16.478], [3.734, 2.656, 18.866], [0.385, 7.654, 18.993], [2.288, 1.27, 19.112], [0.208, 6.167, 20.326], [1.733, 5.144, 13.921], [5.612, 6.963, 17.24], [0.303, 4.8, 24.343], [9.053, 7.566, 22.577], [6.948, 3.008, 17.412], [7.306, 7.244, 24.397], [9.248, 8.852, 18.726], [7.303, 3.434, 22.869], [2.053, 7.563, 22.584], [7.338, 0.77, 20.692], [3.801, 8.682, 22.874], [9.025, 4.979, 20.308], [7.303, 10.052, 24.345], [0.301, 10.05, 24.34], [7.512, 3.635, 20.602], [2.053, 2.313, 22.582], [3.761, 9.416, 20.704], [5.206, 1.542, 19.68], [3.8, 7.243, 24.402], [7.177, 2.223, 19.237], [9.054, 2.316, 22.582], [0.365, 8.848, 20.734], [3.56, 3.676, 20.617], [1.968, 4.939, 20.272], [3.802, 3.433, 22.871], [5.461, 3.386, 16.128], [4.463, 5.187, 15.182], [0.354, 2.277, 19.083], [2.052, 6.093, 23.975], [5.552, 4.849, 22.388], [3.802, 1.993, 24.398], [3.804, 10.051, 24.347], [1.95, 10.155, 20.271], [7.302, 1.994, 24.395], [9.05, 10.094, 22.387], [3.09, 7.598, 13.464], [3.739, 7.826, 18.161], [9.054, 4.843, 22.386], [0.302, 1.991, 24.401], [8.976, 1.371, 18.921], [7.297, 7.984, 18.46], [-0.144, 4.07, 15.897], [9.052, 6.096, 23.969], [1.806, 3.777, 18.609], [0.304, 8.679, 22.869], [2.055, 4.842, 22.39], [9.193, 10.42, 15.991], [2.598, 6.522, 19.248], [7.982, 8.99, 14.068], [2.264, 4.907, 16.287], [2.659, 1.765, 13.766], [9.245, 5.117, 16.961], [4.225, 4.102, 17.587], [9.969, 1.615, 15.59], [7.001, 0.728, 12.934], [6.456, 10.255, 18.16], [-0.085, 8.32, 15.075], [6.253, 10.472, 15.587], [8.127, 6.303, 19.105], [5.784, 6.478, 15.41], [1.085, 0.957, 14.769], [6.269, 9.766, 13.866], [3.199, 2.818, 15.25], [9.478, 3.985, 18.534], [4.136, 9.522, 16.98], [7.535, 3.158, 12.095], [2.901, 7.2, 16.457], [2.183, 6.261, 12.564], [2.162, 8.999, 15.161]]}, "run_times": ["melt and quench of 2 cells with the learned potential PET-MAD, 64 runs (167 atoms): 2,096 to 5,328 s each on 4 vCPUs (AMD EPYC, Intel Xeon).", "r²SCAN relaxation, 128 runs (167 atoms): 142 to 1,165 s each on 16 vCPUs (AMD EPYC, Intel Xeon).", "HSE06 single point, 4 runs (167 atoms): 651 to 1,505 s each on 16 vCPUs (AMD EPYC, Intel Xeon)."]}